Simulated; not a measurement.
{"title": "PHC(CH₃)₃* → PH* + H* + CH₂C(CH₃)₂(g), at two bonded surface atoms (Ga–PHC(CH₃)₃ and As–H) on GaAs(110)", "sort": "β-hydride elimination", "process": "epitaxy on GaAs from the vapour, or its doping, pretreatment or contamination", "equation": "PHC(CH₃)₃* → PH* + H* + CH₂C(CH₃)₂(g)", "surface": "GaAs(110): unreconstructed, and the face of cleavage rather than the usual one of growth. It is clean but for the reacting site. The site is two bonded surface atoms (Ga and As), of which the first bears PHC(CH₃)₃ and the second H. In the equation, * marks a group on the surface.", "series": [{"series": "β-hydride elimination, as the reaction changes (crystal: GaAs; face: (110); cover of the other sites: none; site: two bonded surface atoms; other atom's group: H)", "what_changes": "the reaction", "here": "PHC(CH₃)₃* → PH* + H* + CH₂C(CH₃)₂(g), at two bonded surface atoms (Ga–PHC(CH₃)₃ and As–H)"}, {"series": "β-hydride elimination, as the crystal changes (reaction: PHC(CH₃)₃* → PH* + H* + CH₂C(CH₃)₂(g); face: (110); cover of the other sites: none; site: two bonded surface atoms; other atom's group: H)", "what_changes": "the crystal", "here": "GaAs, at two bonded surface atoms (Ga–PHC(CH₃)₃ and As–H)"}], "method": {"slab": "The slab has 5 atomic layers, and was built at the bulk's r²SCAN+rVV10 lattice constants. Its lowest layer is held, as is the underside's ending of H. The top's reconstruction and cover were chosen, and weren't tested against others. For this record DFT relaxed all but the 24 held atoms of the slab's 88 (Ga₃₀As₃₀PC₄H₂₃), in a periodic cell of 11.98 by 11.30 Å at 90° (1.35 nm²) that is 27.5 Å high.", "dft": "Plane-wave PAW DFT in our DFT code, with a cutoff of 510 eV (around which the plane waves fade out), a 2×2 mesh of k-points shifted from Γ by 0.5 and 0.5 of a step, Gaussian smearing of 0.02 eV and a dipole correction. Each gas is one molecule in a box, at the same cutoff. Structures were converged on r²SCAN+rVV10's own forces, to 0.03 eV/Å unless a doubt says otherwise, by our optimiser, in which a learned potential only chooses the next point. Each energy is then a single point with a search for lower electronic states, magnetic ones included. The values in HSE06-D3(BJ), rev-vdW-DF2, RPBE and ωB97M-V are such single points on r²SCAN+rVV10's structures, and not those methods' own minima or saddles. RPBE has no dispersion term, so can put a state that dispersion binds, as it does a large adsorbed molecule, far too high.", "search": "Paths were searched with the potential PET-MAD (PET-MAD-S 1.6, learned from r²SCAN without spin), with D3(BJ) added. From 9 choices of reacting atoms it relaxed 123 poses with the bonds half made, tried to climb from 20 of them to saddles, and drove the bonds from 26 other starts, and found 7 paths, repeats included. The choices were of these sorts: the group's β H atom goes to a surface As atom that is bonded to its site; the group's β H atom goes to a surface As atom that is three or more bonds from its site. 3 of the lowest paths were then tried in DFT. The record gives one that runs downhill from the gas if there is one, and otherwise the lowest, preferring those without side reactions. Each saddle has a negative curvature in DFT, and was followed down on both sides. A lower path, or another reaction altogether, may exist.", "zero_point_terms": "They are harmonic, from the vibrations of 20 atoms at and around the reacting bonds, with all the others held. Each is for r²SCAN+rVV10's own states, and needn't suit a method whose value is between others. ", "warnings": "The optimiser's points go through the program's interface for dynamics, which can warn of a trajectory's energy whenever the search jumps to an unrelated structure. A real change of electronic state at a given structure shows against its single point, and is then listed as a doubt."}, "known_errors": ["Too few measurements were found to check this sort of step. Against 2 barriers to ethylene's leaving from ethyl groups on Si(001), with and without Ge, with zero-point terms added and the lowest of our mechanisms for each, r²SCAN+rVV10 was off by 0.06 eV on average (3% of their mean size), and too high in 1. On the same structures the error was 0.17 eV (9%) in HSE06-D3(BJ), 0.16 eV (8%) in rev-vdW-DF2, 0.59 eV (31%) in RPBE. Both references rest on desorption peaks with an assumed prefactor, and are uncertain by about 15%.", "In 94 random steps of this kind, a second search with two to four times the tries found a path more than 0.1 eV lower, or one with no barrier, in 6, where barriers averaged 1.0 eV. Six slower ones hadn't ended, and neither search can find a mechanism that wasn't among its routes.", "On our structures, mostly of non-metals, VASP's single points repeated 133 of r²SCAN+rVV10's barriers to 0.008 eV on average (1% of their mean size), and 159 reaction energies to 0.012 eV (1%). A finer k-mesh moved such values by under 0.01 eV on average (under 1%), and by 0.17 eV at most.", "Energies are electronic ones, extrapolated to no smearing, with no zero-point, thermal or entropy terms and no spin–orbit coupling. They hold for this slab and coverage, and the slab's size wasn't varied for this case."], "doubts": ["Some of these results are doubtful; see the notes after them."], "reacting_bonds": {"site_and_mechanism": "the group's β H atom goes to a surface As atom that is three or more bonds from its site", "bonds_to_form": ["H83–As9"], "bonds_to_break": ["C80–H83", "P74–C75"], "bonds_free_to_break_or_stay": ["P74–C80"]}, "outcome": "Two saddles were found on the path.", "values": [{"quantity": "barrier", "definition": "The energy of saddle 2 less that of the surface before the step. It's the path's largest rise from a minimum to a later saddle. In rev-vdW-DF2 and RPBE, another of the path's saddles or minima gives a larger value, which is the one given.", "eV": {"r²SCAN+rVV10": 2.54, "HSE06-D3(BJ)": 2.62, "rev-vdW-DF2": 2.17, "RPBE": 2.56, "ωB97M-V": 2.86}, "agreement": "The slab's 4 methods with dispersion span 0.69 eV, or 27% of r²SCAN+rVV10's value.", "zero_point_term_to_add_eV": {"r²SCAN+rVV10": -0.15}}, {"quantity": "reverse barrier", "definition": "The energy of saddle 1 less that of intermediate 1. It's the largest such rise on the way back from the path's end.", "eV": {"r²SCAN+rVV10": 1.28, "HSE06-D3(BJ)": 1.32, "rev-vdW-DF2": 1.19, "RPBE": 1.28, "ωB97M-V": 1.55}, "agreement": "The slab's 4 methods with dispersion span 0.36 eV, or 28% of r²SCAN+rVV10's value.", "zero_point_term_to_add_eV": {"r²SCAN+rVV10": -0.09}}, {"quantity": "reaction energy", "definition": "The energy of the products apart less that of the surface before the step. It's negative where the step releases energy. The surface after was relaxed from this path's end, and may not be in its lowest form.", "eV": {"r²SCAN+rVV10": 2.42, "HSE06-D3(BJ)": 2.47, "rev-vdW-DF2": 1.93, "RPBE": 1.43, "ωB97M-V": 2.48}, "agreement": "The slab's 4 methods with dispersion agree on the sign, and span 0.55 eV, or 23% of r²SCAN+rVV10's value. RPBE, without dispersion, has the same sign as r²SCAN+rVV10.", "zero_point_term_to_add_eV": {"r²SCAN+rVV10": -0.2}}, {"quantity": "reaction energy to the lowest product found", "definition": "The same equation's energy, to the lowest product of a separate search over sites and conformers, which was built by rule and relaxed by DFT. No path to that product was calculated. This case's series take this value. Its route or site, before it relaxed: with the group's P atom in the trough, on three atoms of the surface. In it Ga5 is bonded to As17, As3, P74 and As2; Ga6 is bonded to As3, As1 and As18; As9 is bonded to P74, Ga21, Ga12 and Ga11; Ga11 is bonded to H77, As8, As23 and As9; P74 is bonded to H88, As9 and Ga5; H77 is bonded to Ga11.", "eV": {"r²SCAN+rVV10": 1.51, "HSE06-D3(BJ)": 1.61, "rev-vdW-DF2": 1.36, "RPBE": 0.82, "ωB97M-V": 1.62}, "agreement": "The slab's 4 methods with dispersion agree on the sign, and span 0.26 eV, or 17% of r²SCAN+rVV10's value. RPBE, without dispersion, has the same sign as r²SCAN+rVV10."}, {"quantity": "reaction energy before anything leaves", "definition": "The energy of the path's end less that of the surface before the step.", "eV": {"r²SCAN+rVV10": 2.08, "HSE06-D3(BJ)": 2.08, "rev-vdW-DF2": 1.63, "RPBE": 1.59, "ωB97M-V": 2.1}, "agreement": "The slab's 4 methods with dispersion agree on the sign, and span 0.47 eV, or 23% of r²SCAN+rVV10's value. RPBE, without dispersion, has the same sign as r²SCAN+rVV10.", "zero_point_term_to_add_eV": {"r²SCAN+rVV10": -0.17}}, {"quantity": "desorption energy of what leaves", "definition": "The energy of the products apart less that of the path's end. It includes the surface's relaxation afterwards, and no barrier to it was searched for.", "eV": {"r²SCAN+rVV10": 0.34, "HSE06-D3(BJ)": 0.39, "rev-vdW-DF2": 0.3, "RPBE": -0.16, "ωB97M-V": 0.38}, "agreement": "The slab's 4 methods with dispersion agree on the sign, and span 0.09 eV, or 26% of r²SCAN+rVV10's value. RPBE, without dispersion, has the opposite sign to r²SCAN+rVV10.", "zero_point_term_to_add_eV": {"r²SCAN+rVV10": -0.03}}], "rate_constants": {"about": "log₁₀ of rates in s⁻¹ over one saddle at one site, by harmonic transition-state theory. Each takes its method's energies, and r²SCAN+rVV10's quantum vibrations of the atoms that the zero-point terms cover, with those under 50 cm⁻¹ raised to that. The spread is that of the methods with dispersion. It isn't the whole error, since tunnelling, other paths, anharmonic motion and the other atoms' entropy are left out. None is given where a barrier is too low for the theory, or from a molecule that the method binds by under 3kT. They haven't been checked against measurements, and aren't rates of growth or etching.", "tables": [{"of": "From the surface before the step over saddle 2. In rev-vdW-DF2 and RPBE another saddle or minimum gives a larger rise, so there the step is probably slower. ", "rates": [{"celsius": 400, "log10_per_second": {"r²SCAN+rVV10": -4.6, "HSE06-D3(BJ)": -5.3, "rev-vdW-DF2": -1.6, "RPBE": -2.8, "ωB97M-V": -7.0}, "spread_in_decades": 5.4}, {"celsius": 550, "log10_per_second": {"r²SCAN+rVV10": -1.3, "HSE06-D3(BJ)": -1.8, "rev-vdW-DF2": 1.2, "RPBE": 0.2, "ωB97M-V": -3.3}, "spread_in_decades": 4.5}, {"celsius": 700, "log10_per_second": {"r²SCAN+rVV10": 1.0, "HSE06-D3(BJ)": 0.6, "rev-vdW-DF2": 3.2, "RPBE": 2.3, "ωB97M-V": -0.6}, "spread_in_decades": 3.8}]}, {"of": "Backwards from intermediate 1 over saddle 1. The molecule can desorb instead, so this doesn't rank gases by how readily they react.", "rates": [{"celsius": 400, "log10_per_second": {"r²SCAN+rVV10": 3.7, "HSE06-D3(BJ)": 3.4, "rev-vdW-DF2": 4.4, "RPBE": null, "ωB97M-V": 1.7}, "spread_in_decades": 2.7}, {"celsius": 550, "log10_per_second": {"r²SCAN+rVV10": 5.4, "HSE06-D3(BJ)": 5.1, "rev-vdW-DF2": 5.9, "RPBE": null, "ωB97M-V": 3.7}, "spread_in_decades": 2.2}, {"celsius": 700, "log10_per_second": {"r²SCAN+rVV10": 6.5, "HSE06-D3(BJ)": 6.3, "rev-vdW-DF2": 7.0, "RPBE": null, "ωB97M-V": 5.1}, "spread_in_decades": 1.9}]}]}, "notes": ["Where two minima follow each other on the path, the saddle between them wasn't located. They can differ in conformation or in bonding."], "states": {"about": "All of these are r²SCAN+rVV10's, unless a key names another method. An atom's number is its place in the cell, and a bonded neighbour is any atom within about 1.3 times the sum of the covalent radii, which at a saddle can be a mere contact. Energies count from the surface before the step, with any arriving gas far away. An imaginary wavenumber is from DFT's curvature along a direction that the optimiser's model gave, so its size is a lower limit. Stiff vibrations are the harmonic ones above 1300 cm⁻¹, of the atoms around the reacting bonds alone. A slab's gap and edges are those of the whole thin slab at its k-points, surface states and underside included, so they aren't the material's own. Those points omit Γ, so they can overstate even the slab's gap, and serve only to compare states. Where a molecule has no bound empty level, its LUMO is a state of its box. The dipole is the whole cell's, and is positive where its positive end is on top.", "in_order": [{"state": "the surface before the step", "is": "a minimum", "energy_eV": 0.0, "lengths_Å": {"H83–As9": 6.38, "C80–H83": 1.09, "P74–C75": 1.89, "P74–C80": 2.78}, "bonded_neighbours_Å": {"As9": "Ga12 2.41, Ga11 2.42, Ga21 2.48", "P74": "H88 1.42, C75 1.89, Ga5 2.34", "C75": "C84 1.53, C80 1.53, C76 1.53, P74 1.89", "C80": "H83 1.09, H82 1.09, H81 1.09, C75 1.53", "H83": "C80 1.09"}, "bader_charges_e": {"As9": -0.63, "P74": 0.64, "C75": -0.35, "C80": 0.03, "H83": -0.01}, "gap_eV": {"r²SCAN+rVV10": 1.74, "HSE06-D3(BJ)": 2.15}, "band_edges_from_the_vacuum_eV": {"r²SCAN+rVV10": {"highest_filled": -5.19, "lowest_empty": -3.45}, "HSE06-D3(BJ)": {"highest_filled": -5.41, "lowest_empty": -3.27}}, "dipole_e_Å": 0.06}, {"state": "the path's start", "is": "a minimum", "energy_eV": 0.0, "lengths_Å": {"H83–As9": 3.33, "C80–H83": 1.09, "P74–C75": 1.89, "P74–C80": 2.87}}, {"state": "saddle 1", "is": "a saddle", "energy_eV": 2.23, "lengths_Å": {"H83–As9": 1.76, "C80–H83": 1.6, "P74–C75": 1.92, "P74–C80": 3.04}, "angles_deg": {"C80–H83–As9": 161}, "imaginary_wavenumber_per_cm": 1149, "bonded_neighbours_Å": {"As9": "H83 1.76, Ga12 2.42, Ga21 2.48, Ga11 2.48", "P74": "H88 1.42, C75 1.92, Ga5 2.34", "C75": "C76 1.53, C84 1.54, C80 1.56, P74 1.92", "C80": "H81 1.10, H82 1.11, C75 1.56, Ga6 2.20", "H83": "As9 1.76"}, "bader_charges_e": {"As9": -0.6, "P74": 0.57, "C75": -0.29, "C80": -0.42, "H83": 0.13}, "gap_eV": {"r²SCAN+rVV10": 1.72, "HSE06-D3(BJ)": 2.12}, "dipole_e_Å": 0.05, "other_bonds_since_the_reactants": "Ga6–C80 formed"}, {"state": "intermediate 1", "is": "a minimum", "energy_eV": 0.95, "lengths_Å": {"H83–As9": 1.5, "C80–H83": 2.94, "P74–C75": 1.92, "P74–C80": 3.0}, "bonded_neighbours_Å": {"As9": "H83 1.50, Ga11 2.44, Ga12 2.45, Ga21 2.52", "P74": "H88 1.42, C75 1.92, Ga5 2.34", "C75": "C76 1.53, C84 1.54, C80 1.54, P74 1.92", "C80": "H81 1.09, H82 1.10, C75 1.54, Ga6 2.01", "H83": "As9 1.50"}, "bader_charges_e": {"As9": -0.34, "P74": 0.56, "C75": -0.28, "C80": -0.34, "H83": -0.18}, "gap_eV": {"r²SCAN+rVV10": 1.69, "HSE06-D3(BJ)": 2.11}, "dipole_e_Å": -0.04, "other_bonds_since_the_reactants": "Ga6–C80 formed"}, {"state": "intermediate 2", "is": "a minimum", "energy_eV": 1.96, "lengths_Å": {"H83–As9": 1.52, "C80–H83": 4.79, "P74–C75": 1.86, "P74–C80": 1.84}}, {"state": "saddle 2", "is": "a saddle", "energy_eV": 2.54, "lengths_Å": {"H83–As9": 1.52, "C80–H83": 4.48, "P74–C75": 2.17, "P74–C80": 2.52}, "angles_deg": {"C80–H83–As9": 129}, "imaginary_wavenumber_per_cm": 134, "bonded_neighbours_Å": {"As9": "H83 1.52, Ga12 2.41, Ga21 2.47, Ga11 2.75", "P74": "H88 1.42, C75 2.17, Ga5 2.49, As8 2.68", "C75": "C80 1.40, C76 1.51, C84 1.51, P74 2.17", "C80": "H81 1.08, H82 1.08, C75 1.40", "H83": "As9 1.52"}, "bader_charges_e": {"As9": -0.27, "P74": 0.5, "C75": -0.07, "C80": -0.13, "H83": -0.24}, "gap_eV": {"r²SCAN+rVV10": 1.49, "HSE06-D3(BJ)": 1.83}, "dipole_e_Å": 0.48, "other_bonds_since_the_reactants": "As8–P74 formed"}, {"state": "the path's end", "is": "a minimum", "energy_eV": 2.08, "lengths_Å": {"H83–As9": 1.52, "C80–H83": 5.28, "P74–C75": 3.4, "P74–C80": 3.53}, "bonded_neighbours_Å": {"As9": "H83 1.52, Ga12 2.42, Ga21 2.47, Ga11 2.73", "P74": "H88 1.42, As8 2.39, Ga5 2.49", "C75": "C80 1.34, C76 1.50, C84 1.50", "C80": "H82 1.08, H81 1.08, C75 1.34", "H83": "As9 1.52"}, "bader_charges_e": {"As9": -0.27, "P74": 0.22, "C75": -0.01, "C80": -0.07, "H83": -0.23}, "gap_eV": {"r²SCAN+rVV10": 1.63, "HSE06-D3(BJ)": 1.99}, "dipole_e_Å": 0.2, "other_bonds_since_the_reactants": "As8–P74 formed"}, {"state": "the surface after the step", "is": "a minimum", "lengths_Å": {"H83–As9": 1.52}, "stiff_vibrations_per_cm": [2156, 2353], "bonded_neighbours_Å": {"As9": "H83 1.52, Ga12 2.42, Ga21 2.47, Ga11 2.73", "P74": "H88 1.42, As8 2.39, Ga5 2.50", "H83": "As9 1.52"}, "bader_charges_e": {"As9": -0.28, "P74": 0.19, "H83": -0.23}, "gap_eV": {"r²SCAN+rVV10": 1.62, "HSE06-D3(BJ)": 1.98}, "band_edges_from_the_vacuum_eV": {"r²SCAN+rVV10": {"highest_filled": -5.17, "lowest_empty": -3.55}, "HSE06-D3(BJ)": {"highest_filled": -5.3, "lowest_empty": -3.32}}, "dipole_e_Å": 0.02, "other_bonds_since_the_reactants": "As8–P74 formed"}, {"state": "the leaving gas", "is": "a molecule of C₄H₈", "bonded_neighbours_Å": {"C75": "C80 1.33, C84 1.50, C76 1.50", "C80": "H82 1.08, H81 1.08, C75 1.33"}, "bader_charges_e": {"C75": -0.01, "C80": -0.05}, "homo_lumo_gap_eV": {"r²SCAN+rVV10": 5.79, "HSE06-D3(BJ)": 6.18}}]}, "structures": {"about": "Positions in Å of the reacting groups and the atoms that hold them, with the vacuum along +z. The slab is periodic in its plane, so two bonded atoms may be printed a cell apart. The minima and saddles are r²SCAN+rVV10's.", "the path's start": "Ga5 6.20 2.78 15.44; Ga6 9.96 2.32 14.86; As8 3.98 6.82 15.49; As9 8.01 6.83 15.48; Ga11 5.99 7.99 14.83; Ga12 9.99 8.02 14.80; Ga21 7.96 5.58 13.34; P74 5.58 3.96 17.36; C75 6.79 3.48 18.72; C76 6.56 2.01 19.09; H77 7.18 1.74 19.95; H78 5.52 1.84 19.36; H79 6.82 1.35 18.26; C80 8.26 3.72 18.35; H81 8.90 3.49 19.20; H82 8.56 3.07 17.52; H83 8.43 4.76 18.06; C84 6.44 4.37 19.92; H85 7.08 4.11 20.77; H86 6.58 5.42 19.69; H87 5.40 4.23 20.22; H88 6.21 5.18 16.99", "saddle 1": "Ga5 6.25 2.77 15.38; Ga6 9.69 2.81 15.24; As8 3.98 6.73 15.51; As9 8.12 6.74 15.25; Ga11 5.96 7.89 14.85; Ga12 10.14 7.99 14.77; Ga21 7.99 5.54 13.09; P74 6.30 4.01 17.37; C75 8.13 4.03 17.96; C76 8.29 2.75 18.80; H77 9.25 2.78 19.33; H78 7.49 2.67 19.54; H79 8.27 1.86 18.17; C80 9.31 4.15 16.95; H81 9.90 5.05 17.12; H82 10.06 3.40 17.29; H83 8.66 5.21 15.94; C84 8.19 5.24 18.91; H85 9.16 5.25 19.42; H86 8.09 6.18 18.36; H87 7.41 5.20 19.66; H88 6.27 5.29 16.75", "saddle 2": "Ga5 5.95 2.91 15.28; Ga6 9.88 2.35 14.86; As8 4.21 6.84 15.33; As9 7.95 7.09 15.19; Ga11 5.94 8.79 15.96; Ga12 10.13 8.03 14.79; Ga21 7.96 5.59 13.23; P74 4.80 4.61 16.69; C75 4.77 3.66 18.64; C76 3.42 2.99 18.76; H77 3.37 2.48 19.73; H78 2.61 3.72 18.72; H79 3.27 2.24 17.99; C80 5.86 2.89 18.20; H81 6.88 3.23 18.35; H82 5.72 1.88 17.84; H83 8.35 6.06 16.23; C84 5.00 4.79 19.61; H85 4.96 4.38 20.63; H86 5.98 5.25 19.48; H87 4.23 5.55 19.53; H88 5.94 5.35 17.08", "the path's end": "Ga5 5.84 3.11 15.30; Ga6 9.83 2.38 14.89; As8 4.32 6.76 15.23; As9 7.98 7.05 15.18; Ga11 6.02 8.76 16.01; Ga12 10.16 8.02 14.80; Ga21 7.97 5.58 13.20; P74 4.44 4.76 16.52; C75 4.56 2.74 19.25; C76 3.19 2.15 19.14; H77 2.79 1.92 20.14; H78 2.51 2.86 18.68; H79 3.18 1.23 18.55; C80 5.62 2.19 18.64; H81 6.61 2.63 18.74; H82 5.54 1.28 18.06; H83 8.36 6.02 16.23; C84 4.67 3.96 20.10; H85 4.41 3.73 21.13; H86 5.68 4.38 20.09; H87 3.98 4.73 19.76; H88 5.38 5.32 17.43"}, "notes_on_the_results": {"doubts": ["Intermediate 2 lies 1.01 eV above intermediate 1. No path up to it was converged, so a higher saddle may lie there."]}, "run_times": ["relaxations with the learned potential PET-MAD and D3(BJ) (88 atoms): 34 s on 8 vCPUs (Intel Xeon).", "search for the step's paths with the learned potential PET-MAD and D3(BJ) (88 atoms): 5,232 s on 16 vCPUs (AMD EPYC).", "r²SCAN+rVV10 relaxation in our DFT code, with the learned potential PET-MAD choosing the steps, 7 runs (76 to 88 atoms): 58 to 386 s each on 16 vCPUs (AMD EPYC, AMD EPYC 9755, Intel Xeon, Intel Xeon 6975P-C).", "r²SCAN+rVV10 single point in our DFT code, with a search for lower electronic states, 13 runs (76 to 88 atoms): 120 to 624 s each on 16 vCPUs (AMD EPYC, AMD EPYC 9755, Intel Xeon, Intel Xeon 6975P-C).", "r²SCAN+rVV10 search for saddles and their ends in our DFT code, with the learned potential PET-MAD choosing the steps (88 atoms): 3,677 s on 16 vCPUs (AMD EPYC).", "search for the lowest product with the learned potential PET-MAD and D3(BJ), 2 runs (88 atoms): 171 to 485 s each on 16 vCPUs (AMD EPYC, Intel Xeon).", "r²SCAN+rVV10 relaxation of a molecule in our DFT code, with the learned potential PET-MAD choosing the steps (12 atoms): 17 s on 8 vCPUs (AMD EPYC).", "r²SCAN+rVV10 single point of a molecule in our DFT code, with a search for lower electronic states (12 atoms): 31 s on 8 vCPUs (AMD EPYC).", "rev-vdW-DF2 single point in our DFT code, with a search for lower electronic states, 3 runs (76 to 88 atoms): 93 to 215 s each on 16 vCPUs (AMD EPYC, AMD EPYC 9755, Intel Xeon).", "RPBE single point in our DFT code, with a search for lower electronic states, 3 runs (76 to 88 atoms): 145 to 200 s each on 16 vCPUs (AMD EPYC 9755, Intel Xeon, Intel Xeon 6975P-C).", "HSE06-D3(BJ) single point in our DFT code, with a search for lower electronic states, 2 runs (76 to 88 atoms): 1,315 to 1,577 s each on 16 vCPUs (AMD EPYC 9755).", "ωB97M-V single point in our DFT code, with a search for lower electronic states (76 atoms): 5,799 s on 16 vCPUs (AMD EPYC 9755).", "rev-vdW-DF2 single point of a molecule in our DFT code, with a search for lower electronic states (12 atoms): 22 s on 8 vCPUs (AMD EPYC 9755).", "RPBE single point of a molecule in our DFT code, with a search for lower electronic states (12 atoms): 9 s on 8 vCPUs (AMD EPYC 9755).", "HSE06-D3(BJ) single point of a molecule in our DFT code, with a search for lower electronic states (12 atoms): 22 s on 8 vCPUs (AMD EPYC 9755).", "ωB97M-V single point of a molecule in our DFT code, with a search for lower electronic states (12 atoms): 77 s on 8 vCPUs (AMD EPYC).", "ωB97M-V single point in our DFT code, with a search for lower electronic states, 2 runs (88 atoms): 70 to 73 s each on one H100.", "rev-vdW-DF2 single points on 4 structures in our DFT code, with a search for lower electronic states (88 atoms): 641 s on 16 vCPUs (AMD EPYC 9755).", "RPBE single points on 4 structures in our DFT code, with a search for lower electronic states (88 atoms): 326 s on 16 vCPUs (AMD EPYC).", "HSE06-D3(BJ) single points on 4 structures in our DFT code, with a search for lower electronic states (88 atoms): 94 s on one H100.", "ωB97M-V single points on 4 structures in our DFT code, with a search for lower electronic states (88 atoms): 11,152 s on 16 vCPUs (AMD EPYC).", "r²SCAN+rVV10 force constants by finite differences in our DFT code, 6 runs (76 to 88 atoms): 1,360 to 6,218 s each on 16 vCPUs (AMD EPYC, AMD EPYC 9755, Intel Xeon).", "r²SCAN+rVV10 force constants by finite differences in our DFT code (12 atoms): 324 s on 8 vCPUs (AMD EPYC 9755).", "HSE06-D3(BJ) single point in our DFT code, with a search for lower electronic states (88 atoms): 25 s on one H100."]}